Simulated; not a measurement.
{"formula": "AgAlGeSe4", "space_group": "I-4", "property": "Pockels effect", "method": {"name": "r²SCAN perturbation theory for χ⁽²⁾, the Raman tensors and the Born charges, and r²SCAN+rVV10 finite displacements for the vibrations at Γ, in a clamped cell at 0 K and at low optical frequency", "program": "The DFT code, with our own scripts for combining those by Veithen, Gonze and Ghosez's formula", "known_error": "In our tests on ten bulk crystals with gaps over 1.5 eV in r²SCAN, a main entry was typically 16% from the measured one and 0.6 to 1.3 times it, but three or four times off against films of AlN and GaN, and other entries were rougher."}, "notes": ["r is in Voigt's notation, with x, y and z along a, b and c. Symmetry gives the entries that aren't listed, and all change sign in the inverted crystal.", "Each largest value is over all polarisations of the light and directions of the field. The field's sense, which isn't given, is the one that makes r positive, and its parts' signs follow that.", "A field E changes the refractive index n by −n³rE/2.", "The remaining notes are on the crystal's structure and ground state.", "r²SCAN+rVV10 puts Cu's and Ag's filled d levels too high, so such a compound's gap is typically 0.6 to 1.1 eV too narrow, and can close."], "values": {"largest_r_pm_per_V": 5.22, "largest_n3r_pm_per_V": 98.8, "largest_n3r_over_the_permittivity_along_the_field_pm_per_V": 10.6, "of_the_largest_r": {"light_polarised": "at θ = 51° from z and φ = −43° from x", "field": "at θ = 63° from z and φ = −40° from x", "electrons_part_pm_per_V": 3.7, "ions_part_pm_per_V": 1.51, "clamped_permittivity_along_the_field": 9.35, "vibrations_that_give_most": [{"frequency_cm-1": 50, "part_pm_per_V": 0.83, "kinetic_energy": "50% on Se and 45% on Ag"}, {"frequency_cm-1": 114, "part_pm_per_V": 0.49, "kinetic_energy": "63% on Se and 26% on Ge"}, {"frequency_cm-1": 266, "part_pm_per_V": -0.36, "kinetic_energy": "56% on Ge and 44% on Se"}]}, "r_pm_per_V": {"r41": -4.72, "r63": -3.91, "r51": 0.57, "r13": 0.27}, "electrons_parts_pm_per_V": {"r41": -3.25, "r63": -3.2, "r51": 0.11, "r13": 0.11}, "ions_parts_pm_per_V": {"r41": -1.47, "r63": -0.71, "r51": 0.46, "r13": 0.16}, "refractive_indices_for_light_polarised": {"across c": 2.673, "along c": 2.654}}, "structure": {"cell": {"a": 5.79, "c": 10.365}, "sites": [["Ag", "2a", 0, 0, 0], ["Al", "2c", 0, 0.5, 0.25], ["Ge", "2b", 0, 0, 0.5], ["Se", "8g", 0.223, 0.2377, 0.6389]], "relaxed_in": "r²SCAN+rVV10", "starting_structure": "a calculated one, made by putting other elements into a structure from the Materials Project or the Crystallography Open Database and relaxing it with the learned potential PET-OMat"}, "ground_state": {"method": "r²SCAN+rVV10", "program": "dft", "energy_above_hull_meV_per_atom": 0, "magnetic_order": "none"}, "notes_on_the_results": {"notes": ["The electrons' response keeps r²SCAN's own gap, which is about 1.9 eV on its k-mesh, though a mesh can miss the band edges. The cell is clamped, as above its acoustic resonances, so the part that a piezoelectric strain adds is left out.", "The product n³r is largest for about the same light and field as r.", "The ratio of n³r to the clamped permittivity along the field is largest for about the same light and field as r."]}, "run_times": {"this_property": ["r²SCAN DFPT Raman tensors and χ⁽²⁾ with their ground state (7 atoms, 4×4×4 k-mesh, further k-points of its own for the field's response): 7.5 min on 16 vCPUs (Intel Xeon).", "r²SCAN+rVV10 finite-difference Γ-point phonons with their ground state (7 atoms, 5×5×5 k-mesh): 47 s on 16 vCPUs (AMD EPYC).", "r²SCAN DFPT permittivity and Born charges with their ground state (7 atoms, 5×5×5 k-mesh, further k-points of its own for the field's response): 2.6 min on 4 vCPUs (Intel Xeon Platinum 8488C).", "Together these used 2.4 vCPU-hours."]}}